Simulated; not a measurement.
{"material": "Cd(0001) on Si-ended Ti₃SiC₂(0001) (312 MAX structure)", "family": "metal films on conducting carbides and nitrides", "design": {"metal": "Cd(0001)", "substrate": "Ti3SiC2(0001):Si"}, "interface": "Cd(0001) on Si-ended Ti₃SiC₂(0001) (312 MAX structure)", "metal_structure": "hcp", "model": "A clean film on a clean face, at 0 K. It is strained to a common cell with at least six of its atoms to a layer, and never to a smaller one or a multiple of that, even where the two lattices match, so it usually meets the face at many different sites. The work of adhesion is the work to part them, or twice the metal's surface energy if that is less. The contact angle follows from it by the Young–Dupré equation.", "method": "r²SCAN+rVV10 with PAW at 450 eV, in the DFT code. The learned potential PET-MAD searched for the face's reconstruction and the film's placing, and DFT relaxed the lowest that it found, with the ceramic's lower half held and the film's outer layers rigid. There is no dipole correction. Each material's crystal and surface energy, and an insulator's band edges, were calculated once beforehand, and aren't among this design's timed runs.", "check_against_measurements": {"summary": "The work of adhesion was compared with published wetting, mostly read at second hand (Samsonov 1980, Xiao 1996, Nicholas 1998, Frage 2002, and others). Nearly all is of liquid drops, whose works were divided by 0.78, the median ratio of the liquids' measured tensions to the calculated surface energies. Only six pairs on these crystals were scored, too few for a verdict. Changes between Ag, Cu, Co and Ni on TiN were 0.89 J/m² off, against 1.68 for predicting none. The one change of substrate was 2.7 J/m² off, against a single doubtful angle for Co on ZrN, so the least change is supported only for a change of metal. On TiN and TiC, Ag, Cu, Co and Sn came out 0.5 to 1.2 J/m² too high. Pairs that reacted in the laboratory or were disputed were left out, though some are allowed here, such as Co on TiC. The angle was not scored, and the height is unchecked. Those six are all on the rock salt structure. Two that were found later, Cu on Mo₂C and Ag on Ti₂SnC, were missed by 0.1 and 0.2 J/m². The second was calculated to wet fully, so its value is just twice silver's surface energy. The other structures are unchecked, as are films of Sb, Bi and compounds.", "properties": {"work of adhesion": {"bar": "missed, with an error in a change of 1.30 J/m² where at most 0.45 was allowed, on 4 independent changes where 8 were needed", "least_change_taken_as_resolved": "1.5 J/m²"}}}, "warnings": ["This face's ending names its highest atoms, or an ionic crystal's highest cation, which needn't make up its whole outer plane."], "caution": "Some of these results are doubtful; see the notes after them.", "work_of_adhesion_J_per_m2": 0.92, "work_to_part_J_per_m2": 1.56, "work_to_part_before_sides_relax_J_per_m2": 2.01, "work_to_part_by_PET_MAD_J_per_m2": 1.65, "given_back_as_sides_relax_J_per_m2": {"film": 0.17, "ceramic": 0.28}, "contact_angle_degrees": 0, "metal_surface_energy_J_per_m2": 0.46, "ceramic_surface_energy_mean_of_both_faces_J_per_m2": 3.21, "first_layer_above_highest_ceramic_atom_angstrom": 2.41, "first_layer_to_nearest_ceramic_atom": {"Cd–Ti": {"least_angstrom": 3.42, "mean_angstrom": 4.61, "film_atoms": 7, "film_atoms_near_the_least": 1, "near_means_within_angstrom": 0.35}, "Cd–C": {"least_angstrom": 4.92, "mean_angstrom": 5.71, "film_atoms": 7, "film_atoms_near_the_least": 1, "near_means_within_angstrom": 0.35}, "Cd–Si": {"least_angstrom": 2.66, "mean_angstrom": 2.69, "film_atoms": 7, "film_atoms_near_the_least": 7, "near_means_within_angstrom": 0.35}}, "in_the_top_angstrom_of_a_cell_of_the_bare_face": "1 Si", "area_angstrom2": 56.8, "film_principal_strains": [0.0312, 0.0312], "angle_as_laid_between_film_shortest_in_plane_bond_and_face_shortest_repeat_degrees": 21.8, "k_mesh": [4, 4, 1], "crystals": ["Ti₃SiC₂ is indexed in P63/mmc, with a = 3.062 Å, c = 17.650 Å, as DFT relaxed it. It started from the Crystallography Open Database's entry 9009647, which PET-MAD relaxed first."], "structure_relaxed_by_PET_MAD": {"cell_angstrom": [[1.531, -7.954, 0.0], [7.654, -2.651, 0.0], [0.0, 0.0, 37.237]], "elements": ["Ti", "Ti", "Ti", "Ti", "Ti", "Ti", "Ti", "C", "C", "C", "C", "C", "C", "C", "Ti", "Ti", "Ti", "Ti", "Ti", "Ti", "Ti", "C", "C", "C", "C", "C", "C", "C", "Ti", "Ti", "Ti", "Ti", "Ti", "Ti", "Ti", "Si", "Si", "Si", "Si", "Si", "Si", "Si", "Ti", "Ti", "Ti", "Ti", "Ti", "Ti", "Ti", "C", "C", "C", "C", "C", "C", "C", "Ti", "Ti", "Ti", "Ti", "Ti", "Ti", "Ti", "C", "C", "C", "C", "C", "C", "C", "Ti", "Ti", "Ti", "Ti", "Ti", "Ti", "Ti", "Si", "Si", "Si", "Si", "Si", "Si", "Si", "Cd", "Cd", "Cd", "Cd", "Cd", "Cd", "Cd", "Cd", "Cd", "Cd", "Cd", "Cd", "Cd", "Cd", "Cd", "Cd", "Cd", "Cd", "Cd", "Cd", "Cd", "Cd", "Cd", "Cd", "Cd", "Cd", "Cd", "Cd"], "positions_angstrom": [[4.593, -6.186, 5.5], [1.532, -6.186, 5.5], [3.063, -3.534, 5.5], [7.655, -6.186, 5.5], [1.532, -0.883, 5.5], [6.124, -3.534, 5.5], [6.124, -8.837, 5.5], [6.124, -7.069, 6.531], [3.062, -7.069, 6.531], [4.593, -4.418, 6.531], [1.532, -4.418, 6.531], [3.062, -1.767, 6.531], [7.655, -4.418, 6.531], [7.655, -9.721, 6.531], [7.655, -7.953, 7.865], [4.593, -7.953, 7.865], [6.124, -5.302, 7.865], [3.062, -5.302, 7.865], [4.593, -2.651, 7.865], [1.532, -2.651, 7.865], [1.532, -7.953, 7.865], [4.593, -6.186, 9.128], [1.531, -6.186, 9.128], [3.062, -3.534, 9.128], [7.654, -6.186, 9.128], [1.531, -0.883, 9.128], [6.124, -3.534, 9.128], [6.124, -8.837, 9.128], [6.123, -7.07, 10.231], [3.062, -7.07, 10.231], [4.592, -4.418, 10.231], [1.531, -4.418, 10.231], [3.062, -1.767, 10.231], [7.654, -4.418, 10.231], [7.654, -9.721, 10.231], [7.654, -7.954, 12.272], [4.592, -7.954, 12.272], [6.123, -5.303, 12.272], [3.062, -5.303, 12.272], [4.592, -2.651, 12.272], [1.531, -2.651, 12.272], [0.0, 0.0, 12.272], [6.126, -7.067, 14.303], [3.068, -7.068, 14.307], [4.597, -4.414, 14.303], [1.536, -4.412, 14.303], [3.064, -1.764, 14.307], [7.659, -4.412, 14.307], [7.66, -9.719, 14.303], [4.598, -6.186, 15.415], [1.537, -6.187, 15.411], [3.064, -3.532, 15.415], [7.661, -6.182, 15.411], [1.536, -0.882, 15.419], [6.13, -3.531, 15.415], [6.125, -8.835, 15.411], [7.659, -7.949, 16.694], [4.587, -7.961, 16.729], [6.135, -5.299, 16.693], [3.062, -5.303, 16.694], [4.595, -2.639, 16.694], [1.53, -2.632, 16.728], [1.552, -7.952, 16.728], [6.123, -7.084, 17.978], [3.063, -7.089, 18.047], [4.599, -4.415, 17.957], [1.525, -4.4, 17.978], [3.051, -1.748, 18.046], [7.682, -4.409, 18.046], [7.68, -9.714, 17.978], [4.598, -6.167, 19.075], [1.552, -6.124, 19.109], [3.081, -3.535, 19.074], [7.606, -6.196, 19.108], [1.538, -0.876, 19.229], [6.12, -3.536, 19.073], [6.17, -8.87, 19.108], [7.657, -7.954, 21.204], [5.173, -7.653, 21.185], [5.91, -5.212, 21.172], [3.254, -5.142, 21.174], [4.636, -2.869, 21.17], [1.503, -3.302, 21.181], [8.652, -10.256, 21.181], [3.074, -8.818, 22.633], [3.962, -2.674, 23.75], [3.454, -5.772, 23.758], [6.392, -4.65, 23.74], [5.853, -7.682, 23.799], [1.112, -3.766, 23.812], [8.372, -9.553, 23.78], [0.441, -2.144, 26.276], [2.85, -4.06, 26.322], [2.433, -7.144, 26.268], [5.222, -5.991, 26.313], [4.768, -9.029, 26.271], [7.654, -7.869, 26.334], [5.708, -2.966, 26.314], [3.062, -8.749, 28.952], [3.937, -2.689, 28.952], [3.5, -5.719, 28.952], [6.343, -4.583, 28.952], [5.905, -7.613, 28.952], [1.094, -3.825, 28.952], [8.311, -9.507, 28.952], [0.438, -2.184, 31.737], [2.844, -4.078, 31.737], [2.406, -7.108, 31.737], [5.249, -5.972, 31.737], [4.812, -9.002, 31.737], [7.655, -7.865, 31.737], [5.687, -2.941, 31.737]]}, "structure_relaxed_by_DFT": {"cell_angstrom": [[1.531, -7.954, 0.0], [7.654, -2.651, 0.0], [0.0, 0.0, 37.237]], "elements": ["Ti", "Ti", "Ti", "Ti", "Ti", "Ti", "Ti", "C", "C", "C", "C", "C", "C", "C", "Ti", "Ti", "Ti", "Ti", "Ti", "Ti", "Ti", "C", "C", "C", "C", "C", "C", "C", "Ti", "Ti", "Ti", "Ti", "Ti", "Ti", "Ti", "Si", "Si", "Si", "Si", "Si", "Si", "Si", "Ti", "Ti", "Ti", "Ti", "Ti", "Ti", "Ti", "C", "C", "C", "C", "C", "C", "C", "Ti", "Ti", "Ti", "Ti", "Ti", "Ti", "Ti", "C", "C", "C", "C", "C", "C", "C", "Ti", "Ti", "Ti", "Ti", "Ti", "Ti", "Ti", "Si", "Si", "Si", "Si", "Si", "Si", "Si", "Cd", "Cd", "Cd", "Cd", "Cd", "Cd", "Cd", "Cd", "Cd", "Cd", "Cd", "Cd", "Cd", "Cd", "Cd", "Cd", "Cd", "Cd", "Cd", "Cd", "Cd", "Cd", "Cd", "Cd", "Cd", "Cd", "Cd", "Cd"], "positions_angstrom": [[4.593, -6.186, 5.5], [1.532, -6.186, 5.5], [3.063, -3.534, 5.5], [7.655, -6.186, 5.5], [1.532, -0.883, 5.5], [6.124, -3.534, 5.5], [6.124, -8.837, 5.5], [6.124, -7.069, 6.531], [3.062, -7.069, 6.531], [4.593, -4.418, 6.531], [1.532, -4.418, 6.531], [3.062, -1.767, 6.531], [7.655, -4.418, 6.531], [7.655, -9.721, 6.531], [7.655, -7.953, 7.865], [4.593, -7.953, 7.865], [6.124, -5.302, 7.865], [3.062, -5.302, 7.865], [4.593, -2.651, 7.865], [1.532, -2.651, 7.865], [1.532, -7.953, 7.865], [4.593, -6.186, 9.128], [1.531, -6.186, 9.128], [3.062, -3.534, 9.128], [7.654, -6.186, 9.128], [1.531, -0.883, 9.128], [6.124, -3.534, 9.128], [6.124, -8.837, 9.128], [6.123, -7.07, 10.231], [3.062, -7.07, 10.231], [4.592, -4.418, 10.231], [1.531, -4.418, 10.231], [3.062, -1.767, 10.231], [7.654, -4.418, 10.231], [7.654, -9.721, 10.231], [7.654, -7.954, 12.272], [4.592, -7.954, 12.272], [6.123, -5.303, 12.272], [3.062, -5.303, 12.272], [4.592, -2.651, 12.272], [1.531, -2.651, 12.272], [0.0, 0.0, 12.272], [6.119, -7.066, 14.299], [3.062, -7.068, 14.305], [4.591, -4.414, 14.298], [1.53, -4.411, 14.299], [3.057, -1.762, 14.304], [7.654, -4.411, 14.305], [7.655, -9.718, 14.299], [4.59, -6.181, 15.414], [1.531, -6.181, 15.411], [3.06, -3.528, 15.414], [7.653, -6.179, 15.411], [1.53, -0.878, 15.422], [6.123, -3.53, 15.413], [6.12, -8.832, 15.41], [7.652, -7.947, 16.676], [4.584, -7.957, 16.702], [6.121, -5.297, 16.678], [3.06, -5.294, 16.677], [4.593, -2.645, 16.677], [1.525, -2.634, 16.703], [1.541, -7.949, 16.703], [6.116, -7.071, 17.949], [3.058, -7.082, 18.014], [4.592, -4.41, 17.945], [1.524, -4.401, 17.949], [3.044, -1.747, 18.014], [7.67, -4.402, 18.016], [7.664, -9.713, 17.948], [4.591, -6.171, 19.058], [1.54, -6.135, 19.062], [3.067, -3.53, 19.058], [7.611, -6.192, 19.063], [1.53, -0.876, 19.204], [6.115, -3.528, 19.059], [6.154, -8.859, 19.062], [7.653, -7.941, 21.145], [5.145, -7.697, 21.12], [5.968, -5.216, 21.114], [3.192, -5.2, 21.109], [4.598, -2.795, 21.112], [1.473, -3.24, 21.12], [8.697, -10.238, 21.119], [3.058, -8.817, 22.62], [4.007, -2.69, 23.708], [3.427, -5.728, 23.707], [6.344, -4.716, 23.705], [5.787, -7.692, 23.722], [1.122, -3.768, 23.726], [8.389, -9.629, 23.718], [0.457, -2.185, 26.154], [2.858, -4.081, 26.181], [2.441, -7.177, 26.159], [5.218, -6.035, 26.167], [4.775, -9.056, 26.152], [7.663, -7.908, 26.17], [5.726, -3.01, 26.17], [3.06, -8.771, 28.729], [3.935, -2.71, 28.729], [3.497, -5.741, 28.729], [6.34, -4.604, 28.729], [5.903, -7.634, 28.729], [1.092, -3.847, 28.729], [8.308, -9.528, 28.729], [0.436, -2.206, 31.514], [2.841, -4.099, 31.514], [2.404, -7.13, 31.514], [5.247, -5.993, 31.514], [4.809, -9.023, 31.514], [7.652, -7.887, 31.514], [5.684, -2.963, 31.514]]}, "work_of_adhesion_is_capped": "The calculated work to part is larger than the metal's own work of cohesion, so the work of adhesion is the latter. The work to part is the interface's, and a margin of under about 0.1 J/m² doesn't settle which would break first.", "notes_on_the_results": {"known_limit": "The work to part is the strained film's, while the metal's surface energy is the unstrained one. The contact angle, the cap on the work of adhesion and any interface energy therefore mix the two, and may be biased where the strain changes the film's area by over 5%, as it does in this cell. The size of that bias wasn't calculated. "}, "run_times": ["search of a film's placings with PET-MAD (112 atoms): 66 s on 16 vCPUs (AMD EPYC).", "r²SCAN+rVV10 relaxation of a slab, 5 runs (28 to 112 atoms): 47 to 3,548 s each on 16 vCPUs (AMD EPYC, Intel Xeon)."]}